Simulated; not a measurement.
{"formula": "CH3O3PPb", "space_group": "R-3", "property": "surface energy and band edges", "of": {"face": "(1 0 -1 0)", "termination": "H (out of H2O), with H at 0.17 Å, HC (out of H3CPO) at 0.74 Å, H at 1.16 Å, H at 1.34 Å, CO at 1.88 Å, O (out of HO) at 2.07 Å, H2P (out of H2CP) at 2.21 Å, Pb at 2.35 Å, O at 2.60 Å, HO (out of H2O) at 2.89 Å and CO at 3.03 Å beneath it as cut"}, "method": {"name": "r²SCAN+rVV10 on a slab, with HSE06 for the band edges that are marked so", "program": "dft", "known_error": "In our tests on ten faces, ionisation energies were on average 0.4 eV off in HSE06 and 0.8 in r²SCAN, and up to 1.1 and 1.7 too low (MgO), and seven faces' affinities 0.3 and 0.4 eV off on average, and up to 0.9 and 1.2; the surface energy is untested."}, "notes": ["The cut isn't flat, but goes round some atoms.", "The cut breaks 3.0 Pb–O (2.42 Å) bonds per nm², for the two new faces together.", "The slab is bare and stoichiometric. A learned potential (PET-OMat) chose its cut and starting positions, from which r²SCAN+rVV10 relaxed it, with its middle held. A reconstruction may have been missed.", "The remaining notes are on the crystal's structure and ground state.", "The gap in r²SCAN+rVV10 is typically 20 to 30% too narrow, by our tests.", "With spin–orbit coupling a gap in r²SCAN+rVV10 is usually too narrow, so it needn't be nearer the real one than the gap without."], "caution": "The crystal's structure or ground state is in some doubt; see the notes after the results.", "structure": {"cell": {"a": 19.504, "c": 6.89}, "sites": [["Pb", "18f", 0.0479, 0.4455, 0.3621], ["H", "18f", 0.0193, 0.1507, 0.3415], ["H", "18f", 0.0795, 0.1616, 0.136], ["H", "18f", 0.0919, 0.8759, 0.3504], ["C", "18f", 0.0715, 0.1923, 0.2585], ["P", "18f", 0.0601, 0.4536, 0.8379], ["O", "18f", 0.0169, 0.7641, 0.9489], ["O", "18f", 0.0137, 0.4056, 0.0149], ["O", "18f", 0.0101, 0.4723, 0.6994]], "relaxed_in": "r²SCAN+rVV10", "starting_structure": "a calculated one from the Materials Project", "slab": {"atoms": 162, "thickness_A": 16.9, "surface_cell": {"a": 6.89, "b": 19.5, "gamma": 90.0}}}, "values": {"surface_energy_J_per_m2": 0.2, "ionisation_energy_eV": 6.32, "electron_affinity_eV": 1.72, "ionisation_energy_hse06_eV": 6.82, "electron_affinity_hse06_eV": 1.52, "gap_at_face_eV": 4.6, "tensile_surface_stress_averaged_over_directions_N_per_m": 0.1, "outer_atoms_move_out_from_slab_middle_A": {"H": -0.19}}, "ground_state": {"method": "r²SCAN+rVV10", "program": "dft", "energy_above_hull_meV_per_atom": 22, "magnetic_order": "none"}, "notes_on_the_results": {"notes": ["The values leave out spin–orbit coupling, which takes the crystal's gap from 4.60 to 4.46 eV, and can move both band edges.", "Some cuts of the crystal, or forms of them, were left out for a molecule that they have, so a lower one may have been missed. A crystal with a scheduled precursor beside another sort of molecule isn't calculated here, since that molecule could be a reagent, and Schedule 2B of the Chemical Weapons Convention lists the precursor as one for chemical weapons.", "The remaining notes are on the crystal's structure and ground state.", "The ground state's band edges weren't searched for again with spin–orbit coupling, so its gap with that may be too wide."]}, "run_times": {"this_property": ["The learned potential PET-OMat, first guess at the structure, which DFT may not use (54 atoms): 15 s on 4 vCPUs (AMD EPYC).", "The learned potential PET-OMat, screening and relaxations of candidate slabs, 4 runs: from 8.1 min (at most 128 atoms, 1 face) to 13 min (at most 200 atoms, 7 faces) on 16 vCPUs, summing to 41 min.", "r²SCAN+rVV10 relaxation in a fixed cell, 5 runs (cell with vacuum): from 56 s (108 atoms, 6 k-points, 8 steps) to 2.3 min (108 atoms, 4 k-points, 11 steps) on 16 vCPUs, summing to 7.2 min.", "r²SCAN+rVV10 single point, 10 runs: from 10 s (54 atoms, 18 k-points) to 49 s (162 atoms, 6 k-points, cell with vacuum) on 16 vCPUs (AMD EPYC), summing to 4.5 min.", "r²SCAN+rVV10 single point with band energies, 4 runs: from 8 s (54 atoms, 7 k-points, bands at 1 k-point) to 2.1 min (162 atoms, 6 k-points, bands at 11 k-points, cell with vacuum) on 16 vCPUs (AMD EPYC), summing to 3.7 min.", "HSE06 single point with band energies (54 atoms, 7 k-points, bands at 2 k-points): 35 s on 16 vCPUs (AMD EPYC).", "HSE06 single point, 2 runs (108 atoms, cell with vacuum): 1.8 min (2 k-points) and 2.0 min (4 k-points) on 16 vCPUs (AMD EPYC).", "Together these used 16 vCPU-hours.", "These runs were for 3 cuts of its faces together."]}}